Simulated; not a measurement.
{"formula": "Ra2ScO3F", "space_group": "I4mm", "property": "electric field gradients and quadrupole couplings", "method": {"name": "r²SCAN", "program": "dft", "known_error": "In our tests on 74 crystals, 83 quadrupole couplings of various elements lay typically 10% from the measured ones, and within 25% four times in five, though small ones can be far off."}, "notes": ["The gradients are for atoms at rest. Vzz is the tensor's principal value of largest size. A coupling is the size of eQVzz/h, for the isotope's tabulated quadrupole moment Q (Stone, IAEA, INDC(NDS)-0833, 2021). A site's number counts its element's sites in the structure's order.", "We haven't compared a gradient at Ra1 and Ra2 with measurement, so the known error doesn't cover it.", "The values leave out spin–orbit coupling.", "The remaining notes are on the crystal's structure and ground state.", "Nearly all the compounds of Ra from which the hull is built are copies of like elements' compounds, so a missing competing phase is likelier than usual.", "The gap in r²SCAN is typically 20 to 30% too narrow, by our tests."], "structure": {"cell": {"a": 4.2, "c": 14.019}, "sites": [["Ra", "2a", 0, 0, 0], ["Ra", "2a", 0, 0, 0.2754], ["Sc", "2a", 0, 0, 0.6268], ["O", "2a", 0, 0, 0.4834], ["O", "4b", 0, 0.5, 0.1454], ["F", "2a", 0, 0, 0.8005]], "relaxed_in": "r²SCAN", "starting_structure": "a calculated one, made by putting other elements into a structure from the Materials Project or the Crystallography Open Database, with its cell estimated from like compounds, by learned potentials and a fit to DFT's volumes"}, "values": {"sites": {"Ra1": {"Vzz_1e21_V_per_m2": 4.58, "asymmetry": 0.0}, "Ra2": {"Vzz_1e21_V_per_m2": -22.1, "asymmetry": 0.0}, "Sc": {"Vzz_1e21_V_per_m2": 3.84, "asymmetry": 0.0, "Vzz_axis": "along c (towards a neighbouring O)", "isotope": "45Sc", "quadrupole_coupling_size_MHz": 20.5, "highest_NQR_line_MHz": 4.38}, "O1": {"Vzz_1e21_V_per_m2": -1.11, "asymmetry": 0.0, "isotope": "17O", "quadrupole_coupling_size_MHz": 0.686, "highest_NQR_line_MHz": 0.206}, "O2": {"Vzz_1e21_V_per_m2": 0.85, "asymmetry": 0.28, "isotope": "17O", "quadrupole_coupling_size_MHz": 0.527, "highest_NQR_line_MHz": 0.156}, "F": {"Vzz_1e21_V_per_m2": 0.47, "asymmetry": 0.0}}}, "ground_state": {"method": "r²SCAN", "program": "dft", "energy_above_hull_meV_per_atom": 0, "magnetic_order": "none"}, "run_times": {"this_property": ["r²SCAN single point with electric field gradients (7 atoms, 400 k-points): 27 s on 4 vCPUs (Intel Xeon)."]}}